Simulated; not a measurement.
{"formula": "BiIn2TaO8", "space_group": "Cmmm", "property": "lattice thermal conductivity", "of": {"temperature_K": 600}, "method": {"name": "the phonons' Boltzmann equation with three-phonon, four-phonon and isotope scattering, and wave-like tunnelling between branches, on forces from r²SCAN", "program": "The DFT code, phono3py 4.13 and FourPhonon 1.3, with our own scripts for the force constants", "known_error": "In our test of r²SCAN near 300 K on 7 crystals with such strongly damped phonons, it was typically a factor of 1.4 from the measured value, and mostly too low."}, "notes": ["The crystal is taken as perfectly ordered, and any mixing of its elements on one kind of site, as in a solid solution, would usually lower the conductivity, and greatly if their masses differ widely.", "The conductivity is a mean over directions, for the perfect lattice as it is at 0 K, whether or not that survives to this temperature.", "The force constants were fitted to the forces in 118 randomly displaced supercells, with Born charges found by perturbation theory with r²SCAN.", "The strongest bonds set the cubic forces' share, which says little of a loosely held atom.", "The carriers' medians are weighted by the heat that each mode carries, and that of the free path needn't be the product of the other two. These medians follow whichever modes still carry the heat, so more scattering can raise them.", "Branches are counted from the lowest at each wavevector.", "The phonons' mesh has 686 wavevectors, and a listed mode's share of the heat is that of all its equivalent wavevectors together. The modes nearest Γ also stand for the longer waves that the mesh misses, so their shares, and those of the lowest frequencies, depend on the mesh. The four-phonon rates are sampled at random, so the lifetime and share of a mode that is scattered mostly that way can be far off.", "Tunnelling between branches is in the conductivity, and is left out of the shares of the heat and of the medians.", "Wavevectors q are in the reciprocal axes of the conventional cell.", "The vibrations are calculated without spin–orbit coupling, which can shift them with such heavy atoms.", "The remaining notes are on the crystal's structure and ground state.", "The gap of an oxide of Zn, Cd, In or tetravalent Sn in r²SCAN is often half the real one."], "caution": "Some of these results are doubtful; see the notes after them.", "structure": {"cell": {"a": 6.755, "b": 6.977, "c": 6.535}, "sites": [["Bi", "2a", 0, 0, 0], ["In", "4l", 0, 0.5, 0.2572], ["Ta", "2d", 0, 0, 0.5], ["O", "4g", 0.3023, 0, 0], ["O", "4h", 0.2902, 0, 0.5], ["O", "8n", 0, 0.1867, 0.2633]], "relaxed_in": "r²SCAN", "starting_structure": "a calculated one from the Alexandria database"}, "values": {"conductivity_W_per_m_K": 5.4, "conductivity_by_axis_W_per_m_K": {"a": 5.3, "b": 3.9, "c": 7.1}, "isotopically_pure_conductivity_W_per_m_K": 5.4, "conductivity_in_100_nm_grains_W_per_m_K": 4.3, "conductivity_by_axis_within_one_100_nm_grain_W_per_m_K": {"a": 4.3, "b": 3.1, "c": 5.6}, "frequency_below_which_heat_is_carried_in_100_nm_grains_cm-1": {"50%": 89, "90%": 236}, "percent_of_heat_by_the_lowest_three_branches_in_100_nm_grains": 45, "lattice_thermal_diffusivity_mm2_per_s": 1.8, "isochoric_heat_capacity_MJ_per_m3_K": 3.01, "heat_carriers": {"median_free_path_nm": 11, "median_speed_km_per_s": 2.9, "median_lifetime_ps": 3.7, "percent_of_heat_capacity_that_carries_half_the_heat": 1.8}, "frequency_below_which_heat_is_carried_cm-1": {"50%": 73, "90%": 216}, "percent_of_heat_by_frequency_cm-1": {"0 to 50": 27, "50 to 100": 39, "100 to 150": 17, "150 to 200": 6, "200 to 250": 5, "250 to 300": 2, "300 to 350": 1, "over 350": 4}, "percent_of_heat_by_branch": {"1": 19, "2": 17, "3": 16, "4": 17, "5": 5, "6": 5, "7 to 36": 22}, "modes_that_carry_the_most_heat": [{"branch": 2, "at": "q = (0, 0, 1/7)", "equivalent_wavevectors": 2, "frequency_cm-1": 24, "speed_km_per_s": 3.3, "lifetime_ps": 78, "percent_of_heat": 2.7}, {"branch": 4, "at": "q = (1/7, 1/7, 1/7)", "equivalent_wavevectors": 8, "frequency_cm-1": 71, "speed_km_per_s": 5.8, "lifetime_ps": 8.7, "percent_of_heat": 2.7}, {"branch": 4, "at": "q = (1/7, 0, 1/7)", "equivalent_wavevectors": 4, "frequency_cm-1": 66, "speed_km_per_s": 6.2, "lifetime_ps": 14, "percent_of_heat": 2.7}, {"branch": 1, "at": "q = (0, 1/7, 1/7)", "equivalent_wavevectors": 4, "frequency_cm-1": 28, "speed_km_per_s": 3.0, "lifetime_ps": 48, "percent_of_heat": 2.2}, {"branch": 4, "at": "q = (0, 1/7, 1/7)", "equivalent_wavevectors": 4, "frequency_cm-1": 60, "speed_km_per_s": 6.0, "lifetime_ps": 11, "percent_of_heat": 2.0}, {"branch": 2, "at": "q = (0, 1/7, 0)", "equivalent_wavevectors": 2, "frequency_cm-1": 19, "speed_km_per_s": 2.7, "lifetime_ps": 100, "percent_of_heat": 2.0}, {"branch": 2, "at": "q = (1/7, 0, 0)", "equivalent_wavevectors": 2, "frequency_cm-1": 23, "speed_km_per_s": 3.0, "lifetime_ps": 56, "percent_of_heat": 1.6}, {"branch": 1, "at": "q = (1/7, 1/7, 0)", "equivalent_wavevectors": 4, "frequency_cm-1": 29, "speed_km_per_s": 2.8, "lifetime_ps": 38, "percent_of_heat": 1.4}], "heat_capacity_weighted_anharmonic_linewidth_percent_of_frequency": 5.1, "cubic_forces_at_classical_thermal_displacements_percent_of_harmonic": 21, "four_phonon_percent_of_heat_carrying_phonons_scattering": 19, "tunnelling_percent_of_conductivity": 11}, "ground_state": {"method": "r²SCAN", "program": "dft", "energy_above_hull_meV_per_atom": 69, "magnetic_order": "none"}, "notes_on_the_results": {"notes": ["The conductivity would be 27% higher without four-phonon scattering, and unchanged in the relaxation-time approximation.", "Our own correction for the longest sound waves, which phono3py's mesh samples poorly, gives 10% of the conductivity.", "The grains' walls are taken to scatter every phonon. The conductivity in grains includes 0.63 W/(m K) of tunnelling, which was calculated again with the walls' scattering added to the modes' widths. The values by axis within one grain include tunnelling.", "Tunnelling isn't calculated again for the mean values without four-phonon scattering and with one isotope of each element, but is held at 0.63 W/(m K).", "By the fitted force constants, the lowest optical mode at Γ is 50 cm⁻¹, moving the atoms mostly along b, with 50% of its kinetic energy on Bi and 49% on Ta; and the lowest mode of the waves that double the cell, at the zone-boundary point q = (1, 0, 0), is 39 cm⁻¹, moving the atoms mostly along b, with 45% of its kinetic energy on Bi, 40% on Ta and 15% on O. Under 40 cm⁻¹ the fit can be off by tens of cm⁻¹, and can hide a weak instability. A mode can be low because its atoms are heavy, so these shares needn't show which atom is held most loosely.", "At 600 K its phonons are strongly damped. Heat then also shifts their frequencies, which is left out, and can change the value by a third or more.", "A separate calculation of its harmonic spectrum, by frozen waves, found no imaginary mode at its own wavevectors."]}, "run_times": {"this_property": ["Drawing of randomly displaced supercells: 1 s on 4 vCPUs (AMD EPYC).", "r²SCAN single point, 98 runs: from 9 s (60 atoms, 8 k-points) to 54 s (60 atoms, 3×3×3 k-mesh) on 16 vCPUs (Intel Xeon), summing to 30 min.", "r²SCAN single point, 24 runs: from 28 s (36 atoms, 12 k-points) to 37 s (36 atoms, 16 k-points) on 4 vCPUs (Intel Xeon), summing to 13 min.", "r²SCAN DFPT permittivity and Born charges with their ground state (12 atoms, 256 k-points, further k-points of its own for the field's response): 2.4 min on 16 vCPUs (Intel Xeon).", "phono3py and FourPhonon, phonon Boltzmann transport with three-phonon scattering and randomly sampled four-phonon processes, after a fit of force constants to given forces (12 atoms, 686 three-phonon q-points): 4.0 min on 16 vCPUs (AMD EPYC).", "Together these used 11 vCPU-hours."]}}